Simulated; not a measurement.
{"formula": "BaSrMgSi2O7", "space_group": "P2_1", "property": "orbital make-up of the electronic states", "method": {"name": "r²SCAN, with Löwdin's projections of the states", "program": "our DFT code", "known_error": "In our tests on 61 crystals, our DFT code and VASP agreed within 0.05 eV on a centre and 1 point on a share nine times in ten, but another choice of orbitals often changes a share by 10 to 60% of itself, and typically moves a centre by 0.1 eV, or by 0.3 for an early metal's d and 0.7 for a metal's p."}, "notes": ["Our DFT code projects the states on free atoms' orbitals, made orthogonal by Löwdin's method, and our own script averages over energy, so counts and shares are approximate.", "A shell's centre is the mean energy of the middle 80% of its filled states, over all its element's atoms, and its marks are the means around their 10% and 90% points. Its count includes its share of the bonds, so a formally empty shell has one too.", "What a shell has below the lowest energy that is counted, as in the 2s bands of N, O and F, is left out, so its count can be short.", "Energies are from the valence-band top, and states are counted down to −12 eV, or −17 for Ba 5p. A shell may have gaps between its marks, so its centre is a mean and needn't be a level. Weight in a distant band can pull a mark far out, and the centre too.", "The shares of the highest filled and the lowest empty state are means over any states that are degenerate with them. Those within 0.3 eV can differ, since a flatter band nearby can outweigh that state.", "The empty d shells of Ba and Sr are projected on for the shares, and not for the counts.", "The d shells of Ba and Sr are wide enough to take in part of the neighbours' states, so their weight in the filled states can be too high.", "These states are calculated without spin–orbit coupling, which would split Ba 5p.", "The remaining notes are on the crystal's structure and ground state.", "The gap in r²SCAN is typically 20 to 30% too narrow, by our tests."], "caution": "Some of these results are doubtful; see the notes after them.", "values": {"filled_shells": {"Ba 5p": {"electrons_per_atom": 5.9, "centre_eV": -9.87, "lower_mark_eV": -10.0, "upper_mark_eV": -8.7}, "Si 3p": {"electrons_per_atom": 0.9, "centre_eV": -3.39, "lower_mark_eV": -5.8, "upper_mark_eV": -1.6}, "O 2p": {"electrons_per_atom": 5.3, "centre_eV": -1.85, "lower_mark_eV": -4.6, "upper_mark_eV": -0.3}}, "shares_within_0.3_eV_of_the_valence_band_top_percent": {"O 2p": 95, "Ba 5d": 1, "Sr 4d": 1, "the rest": 2}, "shares_within_0.3_eV_of_the_conduction_band_bottom_percent": {"Ba 5d": 7, "O 2p": 4, "Sr 4d": 3, "Si 3p": 1, "the rest": 86}, "shares_of_the_highest_filled_state_percent": {"O 2p": 97, "the rest": 2}, "shares_of_the_lowest_empty_state_percent": {"Ba 5d": 6, "O 2p": 2, "Sr 4d": 2, "the rest": 89}}, "structure": {"cell": {"a": 5.275, "b": 8.122, "c": 8.126, "beta": 90.91}, "sites": [["Ba", "2a", 0.0131, 0, 0.0881], ["Sr", "2a", 0.0042, 0.6662, 0.4162], ["Mg", "2a", 0.4979, 0.8335, 0.747], ["Si", "2a", 0.4446, 0.4708, 0.6016], ["Si", "2a", 0.4562, 0.1952, 0.8767], ["O", "2a", 0.2397, 0.6911, 0.1273], ["O", "2a", 0.2513, 0.9727, 0.4045], ["O", "2a", 0.2953, 0.4111, 0.4347], ["O", "2a", 0.3109, 0.0274, 0.8189], ["O", "2a", 0.3122, 0.642, 0.6613], ["O", "2a", 0.3357, 0.2551, 0.0503], ["O", "2a", 0.3492, 0.3333, 0.7404]], "relaxed_in": "r²SCAN", "starting_structure": "a calculated one from the Materials Project"}, "ground_state": {"method": "r²SCAN", "program": "our DFT code", "energy_above_hull_meV_per_atom": 1, "magnetic_order": "none"}, "notes_on_the_results": {"notes": ["The highest energy at which Ba 5p holds most of the states is −9.71 eV, and the next band begins 2.45 eV above that.", "The rest of the states lies in shells that aren't named, such as most elements' outer s, or in no orbital, as between the atoms. At the conduction-band bottom it is so large that the named shells are a poor description. Most metals' empty p shells aren't projected on, so their neighbours' counts and shares take in part of that weight."]}, "run_times": {"this_property": ["Our DFT code, r²SCAN single point with density of states, 2 runs (24 atoms, 45 k-points, 539-point k-mesh for the density of states): 86 s to 2.0 min each on 16 vCPUs (AMD EPYC).", "Of these, the runs added for the analysis of the shells (methods run: r²SCAN) used 23 vCPU-minutes.", "Of these, the runs added for the analysis of the band edges (methods run: r²SCAN) used 33 vCPU-minutes.", "A calculation may also rest on runs that weren't added for it."]}}